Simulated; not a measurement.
{"formula": "Ca2GaSn", "space_group": "P2_1/m", "property": "Bader charges", "method": {"name": "r²SCAN, with Bader's analysis of the density", "program": "our DFT code", "known_error": "In our tests on over 100 crystals, our DFT code's and VASP's mean charges of an element differed by 0.01 e in the median, and by about 0.3 e at most, in perchlorates, where our DFT code's match a calculation with all the electrons."}, "notes": ["A Bader charge is not an oxidation state: in a salt it's usually smaller, and in an alloy it also counts how the atoms share the space.", "Our own script averages the atoms' charges, and gives any maximum of the density on a bond between two like atoms of a non-metal or metalloid to those atoms.", "Electrons between the atoms, as in an electride, count as an atom's unless the density has a maximum there.", "The values leave out spin–orbit coupling."], "caution": "The crystal's structure or ground state is in some doubt; see the notes after the results.", "structure": {"cell": {"a": 6.132, "b": 4.336, "c": 8.923, "beta": 107.41}, "sites": [["Ca", "2e", 0.2023, 0.25, 0.4263], ["Ca", "2e", 0.7162, 0.25, 0.9342], ["Ga", "2e", 0.1347, 0.25, 0.789], ["Sn", "2e", 0.64, 0.25, 0.2854]], "relaxed_in": "r²SCAN", "starting_structure": "a calculated one from the Alexandria database"}, "values": {"mean_charges_e": {"Ca": 1.37, "Ga": -1.22, "Sn": -1.51}, "mean_basin_volumes_Å3": {"Ca": 16.1, "Ga": 36.5, "Sn": 44.4}}, "ground_state": {"method": "r²SCAN", "program": "our DFT code", "energy_above_hull_meV_per_atom": 23, "magnetic_order": "none"}, "notes_on_the_results": {"notes": ["The remaining notes are on the crystal's structure and ground state.", "Another structure of this formula, one from the Materials Project in space group Amm2, lies 6 meV per atom below the crystal."]}, "run_times": {"this_property": ["Our DFT code, r²SCAN single point with Bader charges (8 atoms, 384 k-points): 14 s on 16 vCPUs (AMD EPYC)."]}}